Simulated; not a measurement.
{"formula": "HfZrO4", "space_group": "P-4m2", "property": "point defect", "of": {"defect": "Gd on Zr's site"}, "method": {"name": "HSE06 supercell at one k-point, with the atoms held where r²SCAN left them after a search in PBEsol, and corrected for its size, with the 4f electrons of Gd held in the core, as many as Gd³⁺ has", "program": "VASP 6.6.1, with our DFT code for the band gap and the permittivities, and pydefect 0.10.1 for the correction", "known_error": "This sort of defect wasn't checked systematically, but donors' levels deeper than 0.1 eV were 0.3 eV from measured ones on average, and anion vacancies' 0.5 eV; any level at which the 4f shell of Gd gains or loses an electron is missing, and so is any charge that needs one."}, "notes": ["Charges from +1 to −1 were calculated, in a supercell of 60 atoms whose images lie 9.6 Å apart. There, at one mean-value k-point, away from Γ, VASP relaxed eight defect structures with PBEsol, and then, with r²SCAN, the best at each charge that the defect held. A relaxation stops, often at its first step in the second functional, once it is predicted to gain under 4 meV more in the first or 8 meV in the second, and that gain is counted. One that runs out of steps may have up to 50 meV left. The size correction (after Kumagai and Oba) uses a static permittivity of 17 to 104 by axis.", "VASP then ran HSE06 on four of the defect's structures and on the perfect cell, with the atoms held. Those are the states that were stable in r²SCAN or might become so, and the hybrid hasn't tested any other charge. The valence-band top is the perfect cell's highest level, moved by r²SCAN's step from its k-point to the true top, and the gap of 6.0 eV is HSE06's by our DFT code. These values leave out spin–orbit coupling, which hardly changes the ground state's gap.", "The 4f electrons of Gd are held in the core, so any band edge, level or trapping that they would bring is left out.", "This Gd has no valence electron left to give once the defect's charge is −1, so at +1 the further holes are on the host's atoms, some of which may have formed a new bond. Only the nearest neighbours are listed, so longer bonds may be left out.", "The remaining notes are on the crystal's structure and ground state.", "The gap in r²SCAN is typically 20 to 30% too narrow, by our tests."], "caution": "Some of these results are doubtful; see the notes after them.", "structure": {"cell": {"a": 3.589, "c": 5.215}, "sites": [["Hf", "1a", 0, 0, 0], ["Zr", "1c", 0.5, 0.5, 0.5], ["O", "2g", 0, 0.5, 0.1951], ["O", "2g", 0, 0.5, 0.6979]], "relaxed_in": "r²SCAN", "starting_structure": "an ordered model of a disordered alloy, made by putting other elements into a structure from the Materials Project or the Crystallography Open Database and relaxing it with the learned potential PET-OMat"}, "values": {"host_band_gap_eV": 5.96, "stable_charges": [1, -1], "transition_levels": [{"charges": "+1/-1", "above_valence_band_eV": 1.12, "below_conduction_band_eV": 4.84}]}, "ground_state": {"method": "r²SCAN", "program": "our DFT code", "energy_above_hull_meV_per_atom": 38, "magnetic_order": "none"}, "notes_on_the_results": {"notes": ["As the Fermi level rises through the gap, the defect's charge goes from +1 to −1. (+1/−1) lies 1.12 eV above the valence-band top and 4.84 eV below the conduction-band bottom. It takes more than one electron at once (negative U), and there the charge 0 lies 0.41 eV higher.", "Counting from the valence-band top, the study from r²SCAN's energies, in the same gap, has (+1/−1) at 0.96 eV.", "At a charge of −1, it has 8 O at 2.24 to 2.44 Å, where Zr had 8 O at 2.07 to 2.40 Å. At a charge of +1, it has 7 O at 2.16 to 2.40 Å, where Zr had 8 O at 2.07 to 2.40 Å (of which 1 O is now 2.70 Å away), and lies 0.3 Å off the site, and one O atom has moved 1.3 Å off its site.", "At a charge of +1, HSE06 leaves a force of 1.4 eV/Å, net of any in the perfect cell, on an atom, so that state might gain up to some tenths of an eV by relaxing.", "HSE06 often makes so wide a gap too narrow, by a few tenths of an eV or, in the widest, by over 2 eV, so levels may lie further from one edge or both than is given, and one just inside the true gap may be missed."]}, "run_times": {"this_property": ["Our DFT code, r²SCAN single point (6 atoms, 150 k-points): 4 s on 4 vCPUs (AMD EPYC).", "Our DFT code, HSE06 single point with band energies (6 atoms, 72 k-points, bands at 2 k-points): 11 s on 16 vCPUs (AMD EPYC).", "Our DFT code, r²SCAN single point with band energies (6 atoms, 256 k-points, bands at 4 k-points): 5 s on 4 vCPUs (AMD EPYC).", "Our DFT code, r²SCAN DFPT Γ-point phonons, permittivity and Born charges with their ground state (6 atoms, 150 k-points, further k-points of its own for the field's response): 18 s on 4 vCPUs (AMD EPYC).", "pydefect, finite-size charge corrections, 16 runs: 2 to 3 s each on 4 vCPUs (AMD EPYC), summing to 35 s.", "Its runs, timed or not, include those on the perfect crystal, and the semilocal search for the defect's structures."]}}